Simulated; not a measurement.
{"formula": "Nb2PdSe4S2", "space_group": "C2/m", "property": "plasma frequency and Fermi velocity", "method": {"name": "r²SCAN+rVV10", "program": "The DFT code and BoltzTraP2 26.3.1", "known_error": "In our tests on 28 metals, its plasma frequencies missed the measured ones by 13% in the median and were mostly too high, most of all in the magnets Fe and FeSn, at 1.7 and 2.6 times the measured."}, "notes": ["BoltzTraP2 interpolated the bands from 826 irreducible k-points. The sums over the Fermi surface are at 300 K, without spin–orbit coupling. The plasma frequency is Drude's, unscreened. All electrons are taken to have one mean free path λ, which isn't calculated. Correlations that make electrons heavier are left out."], "structure": {"cell": {"a": 12.382, "b": 3.337, "c": 10.162, "beta": 114.88}, "sites": [["Pd", "2a", 0, 0, 0], ["Nb", "4i", 0.3241, 0, 0.7156], ["Se", "4i", 0.0015, 0, 0.2427], ["Se", "4i", 0.3402, 0, 0.4549], ["S", "4i", 0.2069, 0, 0.1236]], "relaxed_in": "r²SCAN+rVV10", "starting_structure": "a calculated one from the Open Quantum Materials Database"}, "values": {"plasma_frequency_eV": 2.07, "rms_fermi_velocity_1e5_m_per_s": 4.66, "resistivity_times_mean_free_path_1e-16_ohm_m2": 56.5, "lowest_plasma_frequency_eV": 0.46, "highest_plasma_frequency_eV": 3.35, "resistivity_times_mean_free_path_along_best_axis_1e-16_ohm_m2": 23.1, "resistivity_times_mean_free_path_along_worst_axis_1e-16_ohm_m2": 741}, "ground_state": {"method": "r²SCAN+rVV10", "program": "dft", "energy_above_hull_meV_per_atom": 4, "magnetic_order": "none"}, "notes_on_the_results": {"notes": ["The plasma frequency is 3.35 eV along b, 1.20 at 5° from the normal to the ab plane and 0.46 at 5° from a, with a root mean square of 2.07. On their own k-mesh, these sums have 0.16 states per eV and atom at the Fermi level.", "The resistivity times λ is 23.1 × 10⁻¹⁶ Ω m² along b, 118 at 4° from the normal to the ab plane and 741 at 4° from a, with a harmonic mean of 56.5."]}, "run_times": {"this_property": ["r²SCAN+rVV10 single point with band energies, 5 runs (9 atoms, 288 k-points): from 12 s (bands at 111 k-points) to 22 s (bands at 826 k-points) on 16 vCPUs (AMD EPYC), summing to 81 s.", "BoltzTraP2, band interpolation and Boltzmann transport, 3 runs (9 atoms): from 3 s (3 bands, 111 irreducible k-points) to 5 s (4 bands, 826 irreducible k-points) on 4 vCPUs (AMD EPYC), summing to 11 s.", "Together these used 22 vCPU-minutes."]}}